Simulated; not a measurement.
{"formula": "VCrMn", "space_group": "I4mm", "property": "electric field gradients and quadrupole couplings", "method": {"name": "r²SCAN", "program": "dft", "known_error": "In our tests on 74 crystals, none a known magnet or with a U, 83 quadrupole couplings lay typically 10% from the measured ones, but small ones can be far off, and in four salts with nearly degenerate d orbitals Fe's Mössbauer splittings were mostly 1.6 to 3 times too large."}, "notes": ["The gradients are for atoms at rest. Vzz is the tensor's principal value of largest size. A coupling is the size of eQVzz/h, for the isotope's tabulated quadrupole moment Q (Stone, IAEA, INDC(NDS)-0833, 2021).", "The gradients are those of the magnetic state, whose order, uneven filling of the orbitals or slight distortion can give a site a gradient or an asymmetry that the structure's symmetry forbids. Where it makes a site's atoms differ, the largest is given. An NQR line leaves out the hyperfine field of that order, which would split it.", "The remaining notes are on the crystal's structure and ground state.", "r²SCAN puts the magnetic metals Cr, Fe and Co too low in energy beside many of their compounds, so one that has been made can seem unstable, most of all where that element is among its competing phases.", "r²SCAN can give a metal moments that are too large, or that the real one lacks, and can choose the wrong order.", "r²SCAN's large moments on V or Mn made several metals' volumes over 5% too large in our tests."], "caution": "Some of these results are doubtful; see the notes after them.", "structure": {"cell": {"a": 3, "c": 8.89}, "sites": [["V", "2a", 0, 0, 0], ["Cr", "2a", 0, 0, 0.3381], ["Mn", "2a", 0, 0, 0.6667]], "relaxed_in": "r²SCAN", "starting_structure": "a calculated one from the Alexandria database"}, "values": {"sites": {"V": {"Vzz_1e21_V_per_m2": 2.07, "asymmetry": 0.0, "Vzz_axis": "along c", "isotope": "51V", "quadrupole_coupling_size_MHz": 2.6, "highest_NQR_line_MHz": 0.558}, "Cr": {"Vzz_1e21_V_per_m2": 0.49, "asymmetry": 0.0, "isotope": "53Cr", "quadrupole_coupling_size_MHz": 1.76, "highest_NQR_line_MHz": 0.881}, "Mn": {"Vzz_1e21_V_per_m2": -2.77, "asymmetry": 0.0, "isotope": "55Mn", "quadrupole_coupling_size_MHz": 22.1, "highest_NQR_line_MHz": 6.62}}}, "ground_state": {"method": "r²SCAN", "program": "dft", "energy_above_hull_meV_per_atom": 33, "magnetic_order": "antiferromagnetic"}, "notes_on_the_results": {"notes": ["By Löwdin's projections, V's d orbitals hold 3.97 electrons, and dxy + dx²−y² − (dxz + dyz)/2 − dz² is −0.01, with z along the axis of Vzz. These counts move charge from anions to cations, so they compare only between sites with like neighbours, and to about 0.03 electron. A positive imbalance makes Vzz more positive, but uneven p orbitals, which aren't counted, often outweigh it.", "At Cr and Mn, a coarser mesh of k-points may change the gradient by up to a quarter, or by 0.04 × 10²¹ V/m² where it is small."]}, "run_times": {"this_property": ["r²SCAN single point with electric field gradients, 2 runs (12 atoms, spin-polarised): 53 s (576 k-points) and 57 s (1,152 k-points) on 16 vCPUs (Intel Xeon).", "r²SCAN single point (12 atoms, 576 k-points, spin-polarised): 56 s on 16 vCPUs (Intel Xeon).", "Together these used 44 vCPU-minutes."]}}